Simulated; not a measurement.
{"material": "amorphous SiO₂/largely crystalline HfO₂ with an oxide layer of 75% Eu and 25% U", "family": "dipole layers between amorphous silica and largely crystalline hafnia", "design": {"dopant": "Eu", "codopant": "U", "share": 25}, "added_cations_1e14_per_cm2": {"Eu": 5.44, "U": 1.81}, "method": "Learned potentials made this structure. NEP89 quenched the two films, and PET-MAD relaxed them, and then, with every mass set to 25 u, melted the middle of the stack at 5000 K, held it at 3200 K for 4.5 ps, cooled it to 1400 K in 9 ps and then to 100 K, and relaxed it. r²SCAN in VASP at 420 eV (PAW, Γ point, dipole correction) then relaxed it for up to 12 steps, towards 0.12 eV/Å. Atoms tagged 0 stayed where the potentials put them, and those tagged 2 moved as one body. A threshold shift is the vacuum step of a blank, which is the same stack with a layer of HfO₂, less this stack's. The learned potential is poor for open 4f shells, so it melted Y in place of Eu, and only the DFT relaxation tells the two apart. There Eu is trivalent, with its 4f electrons held in the core, so their levels are left out of the gap. Our DFT code has no PAW file of Eu, Gd or Yb with 4f in the core, so VASP calculated these cells. The undoped ones are our DFT code's.", "check_against_measurements": "This method missed its check: for six elements, differences between mean shifts were 0.32 V off, where 0.25 was allowed and predicting no change gives 0.44. That supports a large change's direction, and not its size. The other quantities are unchecked. No measured shift was compared for Eu. No measured shift was compared for U.", "limits": "There is no silicon channel, gate metal or fixed charge, and the layer was put at the interface by hand. The potentials have no explicit long-range electrostatics. PET-MAD's energies favour large dipoles more than r²SCAN's do, so it probably exaggerates differences between layers. The slab's free faces can set its gap. The melt's height is fixed by an assumed volume for each oxide, which the added thickness mostly repeats.", "note": "This is one small glass. Its step scatters from glass to glass by 0.6 to 1.2 V, depending on the layer, so only the mean of many is a prediction. A state's shares are of its weight inside VASP's PAW spheres, and another division would give other shares.", "zero_of_the_shifts": "The blank only adds HfO₂ to HfO₂, which should shift nothing, yet its vacuum step lies 0.26 ± 0.05 V from that of the stack with no layer, for an unknown cause. So the zero of these shifts is unsure by about that much, and those from the blank were mostly more negative than the measured ones.", "threshold_shift_of_all_cells_V": {"mean": -0.337, "standard_error": 0.071, "cells": 123, "mean_from_the_stack_with_no_layer": -0.099}, "r2SCAN": {"vacuum_step_hafnia_less_silica_eV": -1.302, "slab_gap_eV": 1.743, "highest_filled_state_shares": {"O": 0.92, "Si": 0.0, "Hf": 0.06, "U": 0.01, "Eu": 0.01}, "lowest_empty_state_shares": {"O": 0.02, "Si": 0.0, "Hf": 0.0, "U": 0.98, "Eu": 0.0}, "threshold_shift_V": 0.327, "largest_force_left_eV_per_angstrom": 0.243, "dopants": {"Eu": {"effective_coordination_number": 5.84, "oxygen_bond_angstrom": 2.326, "share_of_its_oxygens_on_Si": 0.52, "share_of_its_oxygens_on_Hf": 0.52}, "U": {"effective_coordination_number": 4.8, "oxygen_bond_angstrom": 2.039, "share_of_its_oxygens_on_Si": 0.17, "share_of_its_oxygens_on_Hf": 0.67}}, "Si_O_Si_bridges": 40, "oxygens_on_one_Si": 16, "O_O_bonds": 0}, "structure_from_the_learned_potentials": {"cell_angstrom": [10.5, 10.5, 30.0], "elements": "O O O O O O Si O Si Si Si O O O O O Si Si Si O O O O O O Si Si Si O O O Si O O O O Si O O O O Si O O O O Si Si O O Si Si O O Si O O O O O Si Si Si Si O O O Si O O O Si O O Hf O O Hf O Hf O O O Hf O Hf O O O O Hf O Hf Hf Hf Hf O O O O O O Hf O O O Hf O Hf O O O O Hf O O Hf Hf O O O Hf O O Hf O Hf O O O Hf Hf O O O Hf Hf O O O O Hf O O U O Eu O O O U O Eu O O O O O O O O Eu O Eu Eu Eu O", "tags": "10111001101101000101001001100010000101111001000010001111001111100101010121112212222122111221211121121122211112112222121221122112211122122111222111111111111111111111111", "positions_angstrom": [[7.791, 2.364, 10.291], [5.072, 6.774, 6.676], [4.995, 6.691, 10.228], [7.795, 4.647, 11.899], [2.639, 10.433, 12.544], [7.881, 7.636, 6.339], [1.552, 8.604, 6.681], [7.355, 4.258, 15.676], [4.859, 5.151, 9.724], [4.148, 9.952, 6.514], [6.934, 10.062, 11.264], [4.463, 4.169, 10.941], [2.979, 3.093, 6.583], [3.003, 1.42, 15.336], [3.766, 5.393, 8.406], [9.77, 1.144, 8.77], [4.413, 2.364, 6.814], [4.068, 0.714, 12.0], [8.202, 1.289, 9.174], [6.523, 4.763, 9.475], [1.189, 4.68, 8.165], [5.832, 3.13, 6.506], [0.195, 9.686, 12.88], [2.469, 7.542, 7.546], [9.342, 5.638, 5.618], [1.16, 6.641, 11.739], [5.941, 5.037, 15.538], [9.357, 4.074, 6.064], [6.7, 7.83, 8.53], [0.802, 9.751, 7.545], [1.121, 6.423, 10.122], [0.252, 5.694, 9.026], [4.373, 0.968, 5.966], [9.897, 6.681, 8.025], [2.63, 5.498, 6.083], [6.128, 8.705, 11.079], [3.447, 0.871, 8.968], [1.237, 2.344, 13.239], [0.836, 10.027, 10.291], [6.627, 6.59, 15.078], [10.194, 6.758, 12.392], [7.42, 2.819, 6.786], [1.883, 1.278, 8.784], [0.356, 4.7, 17.213], [0.444, 3.66, 5.976], [4.423, 2.023, 8.403], [1.805, 4.212, 6.708], [0.62, 0.262, 8.784], [5.75, 0.514, 11.915], [3.784, 10.035, 8.106], [9.432, 7.019, 6.485], [6.34, 7.835, 6.953], [5.047, 4.547, 14.285], [9.471, 4.93, 9.801], [6.381, 7.492, 10.069], [2.027, 5.544, 12.471], [8.34, 2.939, 5.378], [7.462, 1.465, 7.72], [8.556, 8.274, 14.293], [3.742, 0.51, 10.462], [7.088, 8.183, 15.297], [9.124, 9.682, 13.527], [0.566, 4.032, 15.773], [3.541, 6.37, 7.131], [8.438, 3.956, 7.462], [7.57, 10.404, 9.814], [2.795, 9.296, 5.808], [7.942, 5.146, 10.326], [5.598, 9.187, 6.388], [8.154, 9.962, 12.296], [0.24, 7.899, 5.942], [1.4, 9.555, 11.739], [7.862, 3.224, 22.604], [9.369, 0.468, 14.478], [2.444, 6.735, 20.46], [9.042, 6.813, 18.976], [7.861, 10.225, 22.604], [4.023, 1.47, 23.101], [6.54, 1.466, 20.774], [1.358, 6.719, 24.196], [7.905, 1.472, 24.561], [10.39, 6.721, 22.802], [10.389, 3.221, 22.804], [7.798, 3.204, 20.459], [2.652, 4.97, 24.572], [1.358, 3.219, 24.196], [1.275, 4.776, 20.336], [4.772, 1.453, 17.214], [8.998, 1.458, 20.954], [7.905, 4.971, 24.559], [6.612, 3.218, 24.19], [3.718, 8.417, 20.888], [9.275, 4.97, 23.088], [2.441, 3.163, 20.538], [5.153, 4.953, 19.191], [7.795, 10.332, 20.473], [0.212, 1.469, 24.617], [1.262, 1.553, 20.304], [3.734, 3.337, 18.892], [5.466, 1.468, 24.622], [0.077, 2.421, 15.863], [1.227, 10.009, 15.629], [1.358, 10.218, 24.197], [0.211, 4.971, 24.618], [2.612, 6.723, 22.615], [6.35, 10.362, 18.832], [10.254, 5.174, 19.059], [9.05, 5.047, 20.922], [3.43, 2.963, 16.78], [10.388, 10.219, 22.805], [7.37, 2.274, 13.71], [1.218, 9.896, 18.634], [5.136, 10.219, 22.809], [6.612, 6.718, 24.19], [2.653, 1.473, 24.573], [5.465, 8.468, 24.622], [5.127, 1.553, 19.351], [9.275, 1.47, 23.089], [3.8, 10.331, 19.167], [2.61, 3.224, 22.613], [7.863, 6.723, 22.603], [7.679, 6.672, 20.484], [4.996, 4.752, 16.894], [2.653, 8.472, 24.57], [4.024, 8.469, 23.099], [8.971, 8.486, 20.964], [10.325, 8.487, 19.363], [5.465, 4.969, 24.621], [7.904, 8.471, 24.558], [9.277, 3.326, 19.017], [2.282, 10.26, 20.499], [8.482, 2.676, 15.203], [0.211, 8.468, 24.618], [5.136, 3.219, 22.809], [6.541, 4.974, 20.705], [6.612, 10.218, 24.191], [9.276, 8.469, 23.088], [1.058, 6.875, 18.963], [9.119, 10.138, 18.947], [3.799, 1.565, 20.976], [5.137, 6.718, 22.807], [4.023, 4.969, 23.1], [2.61, 10.225, 22.614], [3.796, 4.961, 20.931], [1.176, 0.945, 14.425], [6.35, 6.635, 18.822], [2.858, 10.396, 17.139], [7.398, 8.567, 16.828], [1.953, 8.078, 11.794], [6.443, 8.468, 20.577], [5.177, 8.42, 18.99], [6.31, 3.206, 18.986], [10.255, 1.464, 18.321], [1.18, 8.552, 20.86], [7.734, 6.764, 10.579], [2.168, 4.034, 15.41], [3.842, 6.65, 18.993], [4.124, 2.132, 12.68], [6.207, 9.409, 14.761], [4.454, 8.771, 17.241], [1.965, 1.964, 17.653], [3.232, 4.06, 13.169], [9.924, 4.492, 14.689], [8.69, 5.909, 13.505], [6.384, 2.89, 11.914], [6.609, 0.133, 16.57], [8.176, 1.561, 16.797]]}, "structure_after_r2SCAN": {"cell_angstrom": [10.5, 10.5, 30.0], "elements": "O O O O O O Si O Si Si Si O O O O O Si Si Si O O O O O O Si Si Si O O O Si O O O O Si O O O O Si O O O O Si Si O O Si Si O O Si O O O O O Si Si Si Si O O O Si O O O Si O O Hf O O Hf O Hf O O O Hf O Hf O O O O Hf O Hf Hf Hf Hf O O O O O O Hf O O O Hf O Hf O O O O Hf O O Hf Hf O O O Hf O O Hf O Hf O O O Hf Hf O O O Hf Hf O O O O Hf O O U O Eu O O O U O Eu O O O O O O O O Eu O Eu Eu Eu O", "tags": "10111001101101000101001001100010000101111001000010001111001111100101010121112212222122111221211121121122211112112222121221122112211122122111222111111111111111111111111", "positions_angstrom": [[7.82, 2.369, 10.299], [5.072, 6.774, 6.676], [5.055, 6.706, 10.227], [7.875, 4.634, 11.886], [2.691, 10.558, 12.543], [7.881, 7.636, 6.339], [1.552, 8.604, 6.681], [7.592, 4.919, 15.133], [4.899, 5.182, 9.668], [4.148, 9.952, 6.514], [6.995, 10.108, 11.214], [4.483, 4.202, 10.87], [2.979, 3.093, 6.583], [3.021, 2.086, 14.968], [3.766, 5.393, 8.406], [9.77, 1.144, 8.77], [4.413, 2.364, 6.814], [4.13, 0.753, 11.955], [8.202, 1.289, 9.174], [6.558, 4.768, 9.434], [1.189, 4.68, 8.165], [5.832, 3.13, 6.506], [0.302, 9.891, 12.847], [2.469, 7.542, 7.546], [9.342, 5.638, 5.618], [1.177, 6.854, 11.615], [6.081, 5.541, 15.134], [9.357, 4.074, 6.064], [6.7, 7.83, 8.53], [0.802, 9.751, 7.545], [1.13, 6.549, 10.019], [0.252, 5.694, 9.026], [4.373, 0.968, 5.966], [9.897, 6.681, 8.025], [2.63, 5.498, 6.083], [6.312, 8.668, 11.17], [3.447, 0.871, 8.968], [1.245, 2.69, 12.835], [0.843, 10.061, 10.286], [6.544, 7.122, 14.692], [10.223, 7.202, 12.184], [7.42, 2.819, 6.786], [1.883, 1.278, 8.784], [0.581, 5.423, 16.75], [0.444, 3.66, 5.976], [4.423, 2.023, 8.403], [1.805, 4.212, 6.708], [0.62, 0.262, 8.784], [5.79, 0.536, 11.827], [3.784, 10.035, 8.106], [9.432, 7.019, 6.485], [6.34, 7.835, 6.953], [5.175, 4.803, 14.01], [9.517, 4.899, 9.802], [6.45, 7.496, 10.08], [1.892, 5.68, 12.369], [8.34, 2.939, 5.378], [7.462, 1.465, 7.72], [8.616, 8.691, 14.197], [3.749, 0.468, 10.446], [7.045, 8.678, 14.98], [9.236, 10.025, 13.396], [0.782, 4.597, 15.401], [3.541, 6.37, 7.131], [8.438, 3.956, 7.462], [7.528, 10.396, 9.72], [2.795, 9.296, 5.808], [7.978, 5.089, 10.298], [5.598, 9.187, 6.388], [8.299, 10.269, 12.13], [0.24, 7.899, 5.942], [1.483, 9.655, 11.717], [8.327, 3.952, 22.101], [9.463, 0.89, 14.257], [2.898, 7.444, 19.974], [9.462, 7.547, 18.498], [8.326, 10.953, 22.102], [4.488, 2.198, 22.598], [6.986, 2.164, 20.271], [1.823, 7.447, 23.693], [8.371, 2.2, 24.058], [10.855, 7.449, 22.299], [10.854, 3.949, 22.301], [8.193, 3.927, 19.985], [3.118, 5.698, 24.069], [1.823, 3.947, 23.694], [1.746, 5.468, 19.814], [5.04, 2.173, 16.702], [9.45, 2.151, 20.381], [8.37, 5.7, 24.056], [7.078, 3.947, 23.688], [4.199, 9.125, 20.378], [9.74, 5.698, 22.586], [2.859, 3.828, 20.057], [5.56, 5.652, 18.794], [8.193, 11.014, 19.959], [0.677, 2.198, 24.114], [1.715, 2.212, 19.994], [4.172, 4.038, 18.47], [5.931, 2.197, 24.119], [0.324, 2.968, 15.571], [1.34, 10.563, 15.451], [1.824, 10.947, 23.694], [0.676, 5.699, 24.115], [3.077, 7.451, 22.112], [6.743, 11.098, 18.298], [10.669, 5.91, 18.624], [9.508, 5.808, 20.456], [3.717, 3.701, 16.419], [10.853, 10.947, 22.303], [7.22, 2.36, 14.025], [1.616, 10.63, 18.305], [5.601, 10.948, 22.306], [7.077, 7.446, 23.687], [3.118, 2.201, 24.07], [5.93, 9.196, 24.119], [5.564, 2.256, 18.866], [9.741, 2.198, 22.586], [4.256, 11.034, 18.713], [3.076, 3.952, 22.111], [8.328, 7.452, 22.101], [8.115, 7.39, 20.009], [5.244, 5.361, 16.531], [3.118, 9.2, 24.068], [4.49, 9.197, 22.596], [9.431, 9.194, 20.505], [10.768, 9.174, 18.945], [5.93, 5.697, 24.119], [8.37, 9.199, 24.056], [9.637, 4.119, 18.585], [2.754, 10.928, 20.065], [8.704, 3.244, 14.951], [0.676, 9.196, 24.116], [5.601, 3.948, 22.306], [6.992, 5.685, 20.262], [7.078, 10.946, 23.688], [9.741, 9.198, 22.586], [1.493, 7.588, 18.498], [9.488, 10.726, 18.446], [4.275, 2.294, 20.49], [5.602, 7.447, 22.304], [4.488, 5.697, 22.598], [3.076, 10.954, 22.112], [4.243, 5.697, 20.458], [1.244, 1.392, 14.146], [6.763, 7.296, 18.388], [3.164, 11.082, 16.742], [7.243, 9.138, 16.518], [2.114, 8.205, 11.719], [6.938, 9.199, 20.014], [5.636, 9.11, 18.405], [6.713, 3.931, 18.531], [10.624, 2.159, 18.101], [1.659, 9.214, 20.421], [7.782, 6.716, 10.588], [2.381, 4.636, 15.082], [4.283, 7.366, 18.499], [4.214, 2.189, 12.585], [6.272, 9.873, 14.271], [4.671, 9.408, 16.752], [2.306, 2.78, 17.406], [3.29, 4.238, 12.883], [10.098, 4.937, 14.324], [8.65, 6.319, 13.261], [6.411, 2.916, 12.001], [6.796, 0.927, 15.879], [8.431, 2.314, 16.567]]}, "run_times": ["melt and quench of 2 cells with the learned potential PET-MAD, 64 runs (167 atoms): 3,577 to 6,317 s each on 4 vCPUs (AMD EPYC, Intel Xeon).", "r²SCAN relaxation in VASP, 128 runs (167 atoms): 1,064 to 16,756 s each on 16 vCPUs (AMD EPYC, Intel Xeon).", "HSE06 single point in VASP, 4 runs (167 atoms): 1,799 to 2,546 s each on 16 vCPUs (AMD EPYC)."]}